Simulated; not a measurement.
{"formula": "SrCaPdO3", "space_group": "C2/m", "property": "vacancy", "of": {"defect": "Pd vacancy", "charge": 0}, "method": {"name": "r²SCAN supercell, relaxed in a fixed cell", "program": "dft", "known_error": "In 25 pure metals the vacancy's energy was 0.3 eV from the measured one on average and up to 1.1 eV off, and five vacancies other than O's in compounds with a gap were 0.2 to 1.1 eV too low; no alloy or metallic compound was checked, and of magnetic compounds only two oxides, whose O vacancies were 0.3 and 0.9 eV too high."}, "notes": ["It is in a supercell of 72 atoms that repeats every 10.0 Å.", "In the compound the chemical potential of Pd is at most its element's, and wherever it is lower, the vacancy costs less by as much.", "Only the neutral defect was calculated, though in a crystal with a gap a charged one may cost less."], "caution": "Some of these results are doubtful; see the notes after them.", "structure": {"cell": {"a": 12.986, "b": 3.939, "c": 6.856, "beta": 105.29}, "sites": [["Sr", "4i", 0.1477, 0, 0.0756], ["Ca", "4i", 0.1486, 0, 0.5724], ["Pd", "4i", 0.4981, 0, 0.7473], ["O", "4i", 0.0001, 0, 0.2794], ["O", "4i", 0.3344, 0, 0.6604], ["O", "4i", 0.3396, 0, 0.1766]], "relaxed_in": "r²SCAN", "starting_structure": "a calculated one from the Alexandria database"}, "values": {"formation_energy_with_its_atom_put_in_its_element_eV": 1.9, "the_same_with_no_atom_moved_eV": 3.14, "element_as": "fcc Pd (space group Fm-3m, ferromagnetic in r²SCAN, unlike the real metal; the moments lower that metal by about 10 meV per Pd atom)", "change_of_net_moment_muB": null}, "ground_state": {"method": "r²SCAN", "program": "dft", "energy_above_hull_meV_per_atom": 33, "magnetic_order": "none"}, "notes_on_the_results": {"notes": ["Relaxing moves the nearest atoms: 4 O by 0.02 to 0.21 Å outwards.", "It has no moment. A state with 1.1 μB lies 0.09 eV lower in this cell. It was set aside, since it lies higher once each has its estimated correction for band filling. That estimate is rough for such a vacancy, so its moment is unsure. The crystal's gap in r²SCAN is 0.71 eV, and the vacancy leaves 2.0 holes in the valence band or near it. Electrons or holes crowd the band of so small a cell, and an estimate of that, 0.31 eV, has been taken off the energy. Even so, the vacancy's energy can lie 0.5 eV from a lone one's.", "Many real oxides, nitrides and halides trap a hole on one or two anions beside a cation's vacancy, and a functional without exact exchange tends to spread it. So such a vacancy's empty levels may lie much deeper in the gap, and nothing here shows that it is a shallow acceptor.", "The vacancy is set against the supercell relaxed without it, which lies 0.08 eV under the undistorted crystal. A learned potential (PET-OMat) gave DFT its first guess, and found no other low minimum by pushing the atoms around this vacancy. Three further starting structures for DFT had a new bond between two of the vacancy's anions. Those gave no clearly lower form. Also relaxed: the same site from a starting structure with bonded anions, 1.33 eV higher (its largest move is O's 0.98 Å and its shortest new contact is O–O at 1.51 Å); the same site from a starting structure with bonded anions, 1.54 eV higher (its largest move is O's 1.10 Å and its shortest new contact is O–O at 1.50 Å); the same site from a starting structure with bonded anions, 5.13 eV higher (its largest move is O's 1.39 Å and its shortest new contact is O–O at 1.34 Å).", "The remaining notes are on the crystal's structure and ground state.", "In our tests on compounds of Rh, Ir, Pd, Pt or Au with oxygen or a halogen, so narrow a gap in r²SCAN was typically 45 to 65% narrower than HSE06's, which may itself be too wide."]}, "run_times": {"this_property": ["The learned potential PET-OMat, relaxations of a supercell with a vacancy (71 atoms, 1 defect position): 39 s on 16 vCPUs (Intel Xeon).", "r²SCAN relaxation in a fixed cell, 7 runs (12 k-points): from 49 s (71 atoms, 10 steps) to 2.0 min (71 atoms, spin-polarised, 8 steps) on 16 vCPUs, summing to 8.4 min.", "r²SCAN single point, 13 runs: from 31 s (71 atoms, 12 k-points) to 1.7 min (71 atoms, 45 k-points) on 16 vCPUs, summing to 14 min.", "r²SCAN single point, 2 runs (12 atoms): 6 s (72 k-points) and 14 s (270 k-points) on 4 vCPUs (Intel Xeon).", "Together these used 6.2 vCPU-hours.", "Its runs, timed or not, include those on the perfect crystal, but not any shared ones behind its element's energy."]}}